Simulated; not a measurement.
{"formula": "Ni2SiP", "space_group": "P2_1/c", "property": "orbital make-up of the electronic states", "method": {"name": "r²SCAN, with Löwdin's projections of the states", "program": "our DFT code", "known_error": "In our tests on 61 crystals, our DFT code and VASP agreed within 0.05 eV on a centre and 1 point on a share nine times in ten, but another choice of orbitals often changes a share by 10 to 60% of itself, and typically moves a centre by 0.1 eV, or by 0.3 for an early metal's d and 0.7 for a metal's p."}, "notes": ["Our DFT code projects the states on free atoms' orbitals, made orthogonal by Löwdin's method, and our own script averages over energy, so counts and shares are approximate.", "A shell's centre is the mean energy of the middle 80% of its filled states, over all its element's atoms, and its marks are the means around their 10% and 90% points. Its count includes its share of the bonds, so a formally empty shell has one too.", "Energies are from the Fermi level, and states are counted down to −12 eV, or −17 for Si 3p and P 3p. A shell may have gaps between its marks, so its centre is a mean and needn't be a level. Weight in a distant band can pull a mark far out, and the centre too.", "Densities of states are of both spins, and are converged to about 5%, except beside narrow peaks and in dips. Those at the Fermi level are averaged over about 0.1 eV, so beside a steep edge they take in its tail.", "The rest of the states lies in shells that aren't named, such as most elements' outer s, or in no orbital, as between the atoms. Most metals' empty p shells aren't projected on, so their neighbours' counts and shares take in part of that weight."], "caution": "The crystal's structure or ground state is in some doubt; see the notes after the results.", "structure": {"cell": {"a": 6.794, "b": 5.754, "c": 4.95, "beta": 90.08}, "sites": [["Ni", "4e", 0.1156, 0.2061, 0.4952], ["Ni", "4e", 0.3637, 0.7122, 0.007], ["Si", "4e", 0.3793, 0.0913, 0.1992], ["P", "4e", 0.1295, 0.5727, 0.3053]], "relaxed_in": "r²SCAN", "starting_structure": "a calculated one from the Alexandria database"}, "values": {"filled_shells": {"Ni 3d": {"electrons_per_atom": 8.8, "centre_eV": -3.04, "lower_mark_eV": -5.0, "upper_mark_eV": -1.5}, "Si 3p": {"electrons_per_atom": 2.9, "centre_eV": -4.63, "lower_mark_eV": -9.2, "upper_mark_eV": -1.4}, "P 3p": {"electrons_per_atom": 3.7, "centre_eV": -5.2, "lower_mark_eV": -8.4, "upper_mark_eV": -1.6}}, "states_at_the_fermi_level_per_eV_per_atom": 0.41, "mean_states_per_eV_per_atom_in_ranges_from_the_fermi_level": {"−1.5 to 0 eV": 0.39, "−0.3 to 0 eV": 0.45, "0 to 0.3 eV": 0.39, "0 to 1.5 eV": 0.37}, "shares_at_the_fermi_level_percent": {"Ni 3d": 50, "P 3p": 21, "Si 3p": 16, "the rest": 12}, "states_at_the_fermi_level_per_eV_per_atom_of_its_element": {"Ni 3d": 0.41, "Si 3p": 0.27, "P 3p": 0.34}}, "ground_state": {"method": "r²SCAN", "program": "our DFT code", "energy_above_hull_meV_per_atom": 47, "magnetic_order": "none"}, "notes_on_the_results": {"notes": ["Within 1.5 eV of the Fermi level the density of states, per eV and atom and averaged over about 0.1 eV, is highest (0.55) at −0.60 eV. Within 1.5 eV of the Fermi level it is lowest (0.19) at −1.10 eV.", "The remaining notes are on the crystal's structure and ground state.", "Another structure of this formula, one from the Materials Project in space group Pbca, lies 23 meV per atom below the crystal."]}, "run_times": {"this_property": ["Our DFT code, r²SCAN single point with density of states (16 atoms, 252 k-points, 1,560-point k-mesh for the density of states): 2.0 min on 16 vCPUs (Intel Xeon)."]}}